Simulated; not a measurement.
{"formula": "Sc2Ag2Zn15", "space_group": "R-3m", "property": "orbital make-up of the electronic states", "method": {"name": "r²SCAN, with Löwdin's projections of the states", "program": "our DFT code", "known_error": "In our tests on 61 crystals, our DFT code and VASP agreed within 0.05 eV on a centre and 1 point on a share nine times in ten, but another choice of orbitals often changes a share by 10 to 60% of itself, and typically moves a centre by 0.1 eV, or by 0.3 for an early metal's d and 0.7 for a metal's p."}, "notes": ["Our DFT code projects the states on free atoms' orbitals, made orthogonal by Löwdin's method, and our own script averages over energy, so counts and shares are approximate.", "A shell's centre is the mean energy of the middle 80% of its filled states, over all its element's atoms, and its marks are the means around their 10% and 90% points. Its count includes its share of the bonds, so a formally empty shell has one too.", "In our tests against measurement (in arXiv:1505.05245 and arXiv:2007.11150), r²SCAN put the d states of Zn and Cd 1.6 to 3.2 eV too high.", "Energies are from the Fermi level, and states are counted down to −12 eV, or −17 for Sc 3d and Zn 3d. A shell may have gaps between its marks, so its centre is a mean and needn't be a level. Weight in a distant band can pull a mark far out, and the centre too.", "Densities of states are of both spins, and are converged to about 5%, except beside narrow peaks and in dips. Those at the Fermi level are averaged over about 0.1 eV, so beside a steep edge they take in its tail.", "The d shell of Sc is wide enough to take in part of the neighbours' states, so its weight in the filled states and at the Fermi level can be too high."], "caution": "Some of these results are doubtful; see the notes after them.", "structure": {"cell": {"a": 8.834, "c": 12.862}, "sites": [["Sc", "6c", 0, 0, 0.3432], ["Ag", "6c", 0, 0, 0.1086], ["Zn", "9d", 0.5, 0, 0.5], ["Zn", "18f", 0.3035, 0, 0], ["Zn", "18h", 0.1604, 0.8396, 0.4866]], "relaxed_in": "r²SCAN", "starting_structure": "a calculated one from the Alexandria database"}, "values": {"filled_shells": {"Sc 3d": {"electrons_per_atom": 2.3, "centre_eV": -1.56, "lower_mark_eV": -5.6, "upper_mark_eV": -0.2}, "Ag 4d": {"electrons_per_atom": 9.9, "centre_eV": -5.35, "lower_mark_eV": -6.7, "upper_mark_eV": -4.3}, "Zn 3d": {"electrons_per_atom": 10.0, "centre_eV": -7.82, "lower_mark_eV": -8.5, "upper_mark_eV": -7.2}}, "states_at_the_fermi_level_per_eV_per_atom": 0.36, "mean_states_per_eV_per_atom_in_ranges_from_the_fermi_level": {"−1.5 to 0 eV": 0.34, "−0.3 to 0 eV": 0.33, "0 to 0.3 eV": 0.32, "0 to 1.5 eV": 0.28}, "shares_at_the_fermi_level_percent": {"Sc 3d": 40, "Zn 3d": 2, "Ag 4d": 1, "the rest": 58}, "states_at_the_fermi_level_per_eV_per_atom_of_its_element": {"Sc 3d": 1.34, "Ag 4d": 0.034, "Zn 3d": 0.008}}, "ground_state": {"method": "r²SCAN", "program": "our DFT code", "energy_above_hull_meV_per_atom": 4, "magnetic_order": "none"}, "notes_on_the_results": {"notes": ["Within 1.5 eV of the Fermi level the density of states, per eV and atom and averaged over about 0.1 eV, is highest (0.45) at the upper end of that range. Within 1.5 eV of the Fermi level it is lowest (0.22) at +0.55 eV.", "The rest of the states lies in shells that aren't named, such as most elements' outer s, or in no orbital, as between the atoms. At the Fermi level it is so large that the named shells are a poor description. Most metals' empty p shells aren't projected on, so their neighbours' counts and shares take in part of that weight."]}, "run_times": {"this_property": ["Our DFT code, r²SCAN single point with density of states (19 atoms, 6×6×6 k-mesh, 10×10×10 k-mesh for the density of states): 36 s on 16 vCPUs (AMD EPYC)."]}}